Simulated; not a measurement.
{"formula": "K3Tl3MnO8", "space_group": "R-3m", "property": "magnetic ground state among collinear orders", "method": {"name": "r²SCAN", "program": "dft", "known_error": "On insulators without a U in our tests, it told rightly whether a magnet has a net moment or is an antiferromagnet in 124 of 135, missed measured ordered moments by 0.4 μB on average, and gave an order to 9 of 22 that really have none. Its competing phases and elements may have used any of our builds. Put on one zero, their energies agreed within 0.13 meV per atom in nine of ten, but about one magnetic run in fifty ended in another state."}, "notes": ["The moments are spins alone, and a site's is that within a sphere whose radius is about 0.4 of its atom's shortest bond.", "The values with spin–orbit coupling rest on a further run, with no atom moved and the spins started along c. All the others leave it out.", "The nearest spins form triangles, whose three spins can't all be opposed. So a non-collinear order, which this search leaves out, may be lower."], "caution": "Some of these results are doubtful; see the notes after them.", "values": {"magnetic_order": "antiferromagnetic", "kind_of_order_is_decided_in_this_method": true, "net_moment_μB_per_formula_unit": 0.0, "site_moments_μB": {"Mn": [2.61, -2.61]}, "with_spin_orbit": {"sizes_of_spin_moments_μB": {"Mn": 2.61}}, "without_it_on_the_same_k_points": {"sizes_of_spin_moments_μB": {"Mn": 2.61}}, "list_of_orders": [{"order": "the ground state's order (spins opposed in 2/3 of the Mn–Mn pairs at 6.62 Å and 1/3 at 7.28 Å)", "energy_meV_per_magnetic_atom": -1.8}, {"order": "spins opposed in 2/3 of the Mn–Mn pairs at 6.62 Å and 2/3 at 7.28 Å", "energy_meV_per_magnetic_atom": -1.7}, {"order": "spins opposed in none of the Mn–Mn pairs at 6.62 Å and all at 7.28 Å", "energy_meV_per_magnetic_atom": -0.1}, {"order": "parallel spins", "energy_meV_per_magnetic_atom": 0}]}, "structure": {"cell": {"a": 6.618, "c": 18.601}, "sites": [["K", "9d", 0.5, 0, 0.5], ["Tl", "9e", 0.5, 0, 0], ["Mn", "3a", 0, 0, 0], ["O", "6c", 0, 0, 0.2689], ["O", "18h", 0.1422, 0.8578, 0.0576]], "relaxed_in": "r²SCAN", "starting_structure": "a calculated one from the Alexandria database"}, "ground_state": {"method": "r²SCAN", "program": "dft", "energy_above_hull_meV_per_atom": 45}, "notes_on_the_results": {"notes": ["By their coarse meshes of k-points, the list's energies can be several meV off.", "Spins are opposed in 2/3 of the Mn–Mn pairs at 6.62 Å and in 1/3 at 7.28 Å. The spins form alternating (101) layers, 5.5 Å apart. With its spins parallel, the net moment is 3.00 μB per formula unit, which counts the spin outside the spheres too.", "This is the lowest state found from five collinear starts. The list's distances and energies, per Mn, are from rougher runs with fewer k-points, on the structure relaxed from parallel spins. With the full k-points, and relaxed only where that promised a gain, this state lies 1.8 meV per Mn below parallel spins. Relaxing this order promised next to no gain, so its structure is the one to which the parallel start relaxed. The list leaves out the state without moments, which lies at +2551.", "Without a U, the gap in r²SCAN of a compound with moments on an open d shell can be several times too narrow."]}}